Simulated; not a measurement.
{"formula": "La3MnFeS7", "space_group": "P6_3", "property": "magnetocrystalline anisotropy and orbital moments", "method": {"name": "r²SCAN with spin–orbit coupling, in the projected form, by second variation, without the spins' canting", "program": "dft", "known_error": "On insulators with first-row d³ or high-spin d⁵ ions in our tests, it missed the measured anisotropy by up to 0.35 meV per magnetic atom. On eight of those in the DFT code, second variation missed by up to 0.13 meV, which was half of that crystal's measured value, and gave the wrong sign for one with a tiny anisotropy. r²SCAN has no unique form for spins that can tilt. On 60 random magnets with small cells, in the DFT code but with older PAW data and coarser k-meshes, the spin–orbit part in its multicollinear form, which we trust less, differed from the projected form's by a median of 21%, and had the other sign for 6."}, "notes": ["The anisotropy is for 0 K, and includes the dipolar energy. We haven't tested the orbital moments against measurements.", "An element's sites are numbered as they come in the structure.", "The remaining notes are on the crystal's structure and ground state.", "r²SCAN can choose the wrong magnetic order, or give one to a crystal that really has none."], "caution": "Some of these results are doubtful; see the notes after them.", "values": {"anisotropy_constant_MJ_per_m3": -0.032, "anisotropy_energy_meV_per_magnetic_atom": -0.027, "easy_plane_at_right_angles_to": "c", "direction_is_clear_of_the_known_error": false, "orbital_moments_μB": {"spins along c": {"Mn": 0.007, "Fe": 0.034, "S1": -0.001, "S3": 0.003}, "spins along a": {"Mn": 0.007, "Fe": 0.034, "S1": 0.003, "S3": 0.002}}}, "structure": {"cell": {"a": 10.28, "c": 6}, "sites": [["La", "6c", 0.1396, 0.3755, 0], ["Mn", "2a", 0, 0, 0.2261], ["Fe", "2b", "1/3", "2/3", 0.5844], ["S", "2b", "1/3", "2/3", 0.2129], ["S", "6c", 0.0871, 0.2335, 0.4689], ["S", "6c", 0.1012, 0.5828, 0.7249]], "relaxed_in": "r²SCAN", "starting_structure": "a calculated one from the Materials Project"}, "ground_state": {"method": "r²SCAN", "program": "dft", "energy_above_hull_meV_per_atom": 0, "magnetic_order": "antiferromagnetic"}, "notes_on_the_results": {"notes": ["In the calculated order, spins are opposed in all of the Mn–Mn pairs at 3.00 Å. The real crystal's pattern can be another.", "Spin–orbit coupling is added to the collinear state by second variation. In r²SCAN the spin moments within atomic spheres are Mn ±4.23, Fe ±3.54, S1 ±0.10, S3 ±0.13 μB. The magnetic atoms are taken to be those of Mn and Fe. Without spin–orbit coupling, and on a rough k-mesh, the gap is about 1.2 eV.", "The spins come out lying in the plane at right angles to c. Along c they cost 0.0273 meV per magnetic atom more, so K = −0.0319 MJ/m³, to within about 0.0028 from the k-points and their smearing. K is less than semilocal functionals usually miss by in an insulator, so which direction is easier isn't settled.", "In meV per magnetic atom, the energy along a less that along c is made of +0.013 from spin–orbit coupling in second variation and −0.041 from the dipolar fields between the atoms (without a sample's shape). Half the change in each element's spin–orbit energy is La +0.015, Mn −0.013, Fe +0.016, S −0.004. That splits what two elements cause together equally between them, and would add up to the first part if second order were exact.", "Orbital moments are means over a site's atoms, projected on orthogonalised (Löwdin) atomic orbitals, in second variation, and positive where parallel to the atom's spin.", "The dipolar part is summed over the spin density of the run without spin–orbit coupling. It leaves out each atom's field on itself, taking an atom to be all the points that lie nearest to it. With touching spheres as the atoms, it would be −0.042 meV per magnetic atom, in place of −0.041.", "In its projected form, r²SCAN sees the spin density only along the direction that is being tested, so a tilt of the spins away from that direction has no exchange field. Symmetry lets the spins cant when they lie along some of these directions. The projected form leaves out the energy of that canting, which can exceed the whole anisotropy, and reverse its sign. Second variation in the multicollinear form, which includes canting but can also give an ion a false anisotropy, above all one of spin ½, would make the whole energy along a less that along c −0.0192 meV per magnetic atom, in place of −0.0273.", "The finest k-mesh has 288 points, with a smearing of 0.05 eV. The directions are compared by their free energies at that smearing. The PAW data and the cutoff, of 561 eV, are the defaults of the DFT code.", "The remaining notes are on the crystal's structure and ground state.", "Without a U, the gap in r²SCAN of a compound with moments on an open d shell can be several times too narrow."]}, "run_times": {"this_property": ["r²SCAN single point (24 atoms, 36 k-points, spin-polarised): 2.5 min on 8 vCPUs (Intel Xeon).", "NumPy and SciPy, dipolar sum over the spin density: 26 s on 8 vCPUs (Intel Xeon).", "r²SCAN single point with force-theorem magnetic anisotropy, continued from the converged state, 2 runs (24 atoms, 36 k-points, 288-point k-mesh for the non-self-consistent bands, spin-polarised): 5.8 to 7.8 min each on 8 vCPUs (Intel Xeon).", "Together these used 2.2 vCPU-hours."]}}